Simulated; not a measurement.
{"formula": "LiAuO2", "space_group": "I4_122", "property": "electric field gradients and quadrupole couplings", "method": {"name": "r²SCAN", "program": "dft", "known_error": "These runs use's own PAW data, which differ from the ground state's."}, "notes": ["The gradients are for atoms at rest. Vzz is the tensor's principal value of largest size. A coupling is the size of eQVzz/h, for the isotope's tabulated quadrupole moment Q (Stone, IAEA, INDC(NDS)-0833, 2021).", "Spin–orbit coupling is left out, which can move the gradients at and beside Au. In our tests it moved some heavy elements' by next to nothing, and Bi's in Bi₂Se₃ by over half.", "The remaining notes are on the crystal's structure and ground state.", "In our tests on compounds of Rh, Ir, Pd, Pt or Au with oxygen or a halogen, the gap in r²SCAN was typically 30 to 50% narrower than HSE06's, which may itself be too wide.", "With spin–orbit coupling a gap in r²SCAN is usually too narrow, so it needn't be nearer the real one than the gap without."], "caution": "The crystal's structure or ground state is in some doubt; see the notes after the results.", "values": {"sites": {"Li": {"Vzz_1e21_V_per_m2": 0.37, "asymmetry": 0.05, "isotope": "7Li", "quadrupole_coupling_size_MHz": 0.362, "highest_NQR_line_MHz": 0.181}, "Au": {"Vzz_1e21_V_per_m2": 25.5, "asymmetry": 0.4, "Vzz_axis": "at right angles to c", "isotope": "197Au", "quadrupole_coupling_size_MHz": 338, "highest_NQR_line_MHz": 173}, "O": {"Vzz_1e21_V_per_m2": -14.5, "asymmetry": 0.75, "isotope": "17O", "quadrupole_coupling_size_MHz": 8.96, "highest_NQR_line_MHz": 2.47}}}, "structure": {"cell": {"a": 4.211, "c": 10.593}, "sites": [["Li", "4a", 0, 0, 0], ["Au", "4b", 0, 0, 0.5], ["O", "8f", 0.7538, 0.25, 0.125]], "relaxed_in": "r²SCAN", "starting_structure": "a calculated one from the Materials Project"}, "ground_state": {"method": "r²SCAN", "program": "dft", "energy_above_hull_meV_per_atom": 17, "magnetic_order": "none"}, "notes_on_the_results": {"notes": ["By Löwdin's projections in the DFT code, Au's d orbitals hold 9.00 electrons, and dxy + dx²−y² − (dxz + dyz)/2 − dz² is −0.65, with z along the axis of Vzz. These counts move charge from anions to cations, so they compare only between sites with like neighbours, and to about 0.03 electron. A positive imbalance makes Vzz more positive, but uneven p orbitals, which aren't counted, often outweigh it.", "The gradient at Au is less sure than the known error says. Those of linear gold(I) were 11 to 38% too small, and those of square-planar gold(III) up to 1.9 mm/s off, most of all where the measured one is near zero.", "The remaining notes are on the crystal's structure and ground state.", "The crystal lies 17 meV per atom above another structure of this formula, one built by analogy with a form of LiAgO₂, in space group P4_2/mmc."]}, "run_times": {"this_property": ["r²SCAN single point with electric field gradients (8 atoms, 400 k-points): 22 s on 4 vCPUs (Intel Xeon).", "r²SCAN single point (8 atoms, 400 k-points): 10 s on 4 vCPUs (Intel Xeon).", "Together these used 2.1 vCPU-minutes."]}}